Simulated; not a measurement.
{"formula": "BaSrPtAg", "space_group": "Amm2", "property": "optical response and colour of a metal", "method": {"name": "r²SCAN", "program": "dft", "known_error": "In our tests on 21 metals, its reflectance near 633 nm missed the measured one by 4 percentage points in the median, but by 19 to 28 in copper, TiN and AuAl₂, and in an earlier test by 38 in VN."}, "notes": ["The spectrum is that of independent particles, without local fields or spin–orbit coupling. The free electrons' damping isn't calculated, but taken as 0.1 eV. The transitions between bands are smeared by 0.1 eV, and their lifetimes, which would smooth peaks and dips, are left out.", "A reflectance is a flat surface's at normal incidence, and the colour is that of its mirror reflection in daylight. They and ε are means over polarisations. The film is free-standing and has that mean ε, and the sunlight is AM1.5G. The sphere is far smaller than the wavelength, and a value for a range is a mean over photon energy. The dip is the lowest clear local minimum from 390 to 750 nm, and its place is only rough.", "r²SCAN puts the filled d bands of Ag too high, so any transitions from them begin too low, in a true metal by some tenths of an eV.", "The lowest plasmon is taken as the first energy at which ε₁ rises through zero with an ε₂ under 2, or under 5 if that zero is sharp. The strongest peak of energy loss can lie far higher."], "structure": {"cell": {"a": 4.707, "b": 4.418, "c": 11.714}, "sites": [["Ba", "2a", 0, 0, 0], ["Sr", "2b", 0.5, 0, 0.2794], ["Pt", "2a", 0, 0, 0.719], ["Ag", "2b", 0.5, 0, 0.5795]], "relaxed_in": "r²SCAN", "starting_structure": "a calculated one from the Alexandria database"}, "values": {"unscreened_plasma_energy_of_free_electrons_eV": 3.61, "least_unscreened_plasma_energy_over_polarisations_eV": 3.13, "polarisation_of_plasmon_and_onset": "along a", "lowest_plasmon_eV": 6.14, "interband_onset_eV": null, "reflectance_percent": {"450 nm": 44, "550 nm": 39, "633 nm": 41, "650 nm": 44}, "permittivity_at_633_nm": {"ε1": -0.46, "ε2": 9.8}, "dip_in_reflectance": {"wavelength_nm": 540, "reflectance_percent": 39}, "interband_ε2": {"0.5 eV": 21, "0.75 eV": 15, "1 eV": 6.4, "1.25 eV": 9.6, "1.5 eV": 17, "2 eV": 9.3, "3 eV": 8.7, "5 eV": 3.7}, "plasmonic_quality_−ε1/ε2_at_633_nm": 0.05, "colour_CIELAB": {"L*": 69, "a*": 2, "b*": -4, "C*": 5}, "sunlight_absorbed_by_an_opaque_piece_percent": 53, "daylight_through_a_10_nm_film_percent": 41, "width_of_hyperbolic_range_eV": 0.0, "absorption_of_a_small_sphere_in_water_um2_per_um3": {"400 to 700 nm": 21, "700 to 1350 nm": 9.0}, "mean_interband_ε2_from_800_to_2500_nm": 13}, "ground_state": {"method": "r²SCAN", "program": "dft", "energy_above_hull_meV_per_atom": 42, "magnetic_order": "none"}, "notes_on_the_results": {"notes": ["The free electrons' plasma energy is 3.61 eV (4.2 along a, 3.5 along b and 3.1 along c). The plasmon is given for light polarised along a, where the crystal conducts best. That polarisation's ε₁ first rises through zero at 1.02 eV, but with an ε₂ of 9.2 that is too damped to count as a plasmon. The lowest zero that is sharp, or has little loss, is the plasmon at 6.14 eV. By axis, the lowest plasmons are: 6.14 eV (a zero at 1.02 eV is too damped) along a, 1.24 eV along b and 7.38 eV (a zero at 0.93 eV is too damped) along c.", "Up to 8 eV, the mean ε₂ of the transitions between bands has local peaks of 23 at 0.6 eV and 19 at 1.6 eV. For light polarised along a, the ε₂ of the transitions between bands is already over 1 at 0.3 eV, the lowest energy that is looked at, so no onset is given. A clear window, in which it stays under 1 just above the plasmon, is looked for only where the plasmon lies under 5 eV.", "At 633 nm, by axis, ε is −4.1 + 13i along a, 2.4 + 6.6i along b and 0.29 + 9.3i along c. Depending on the polarisation, it reflects 54% along a, 30% along b and 40% along c, a contrast of 24 points.", "Between 0.5 and 5 eV, a small sphere of it in water absorbs with its most prominent peak at 1.16 eV, where its cross-section for each volume is 13 μm² per μm³ and ε is −3.0 + 4.5i for the polarisation that absorbs most. By 5 eV that cross-section has risen further, to 110. The sphere's plasmon needs ε₁ near −3.5 and a small ε₂.", "From 1.61 eV to 3.81 eV, ε₁ is negative for one polarisation and positive for another, and that is the widest of several such stretches. But to count as hyperbolic it has to be larger in size than ε₂ in both, and no such range is 0.05 eV wide. Within that stretch it comes nearest at 2.56 eV, where ε is −5.5 + 11i along a, 2.2 + 9.3i along b and 6.0 + 9.5i along c."]}, "run_times": {"this_property": ["r²SCAN single point with independent-particle optics (4 atoms, 480 k-points, 240-point k-mesh for the optics, 79 bands, k·p interpolation between the k-points): 45 s on 4 vCPUs (AMD EPYC)."]}}